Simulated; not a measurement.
{"title": "Later ligand exchange, on amorphous InGaZnO₄ with 6.9 OH per nm²: first Si(OEt)₄ binds at O–H and loses OEt as EtOH; and in this step the grafted group loses OEt as EtOH to another O–H", "sort": "later ligand exchange", "process": "Steps of this sort occur in a precursor's half-cycle of atomic layer deposition. These molecules and this surface are one of many combinations that were calculated for comparison, and need not be a working process.", "equation": "O–H* + O–Si(OEt)₃* → (O)₂Si(OEt)₂* + EtOH", "notation": "A star marks what is bound to the surface. The atoms before a grafted atom count the surface's hydrogens that its ligands have taken, and it may be bonded to more. OEt is ethoxo.", "surface": "amorphous InGaZnO₄ with 6.9 OH per nm², carrying the product of O–H* + Si(OEt)₄ → O–Si(OEt)₃* + EtOH. Its Si atom is bonded to one O of the face's own", "molecules": ["Si(OEt)₄, tetraethoxysilane (TEOS)", "EtOH, ethanol"], "series": [{"series": "on several surfaces: first Si(OEt)₄ binds at X–H and loses OEt as EtOH; and in this step the grafted group loses OEt as EtOH to another X–H", "what_changes": "the surface", "here": "amorphous InGaZnO₄ with 6.9 OH per nm²"}, {"series": "on amorphous InGaZnO₄ with 6.9 OH per nm²: first SiL₄ binds at O–H and loses L as HL; and in this step the grafted group loses L as HL to another O–H", "what_changes": "the ligand L", "here": "OEt"}, {"series": "on amorphous InGaZnO₄ with 6.9 OH per nm²: Si(OEt)₄ loses one OEt after another, the first as it arrives from the gas", "what_changes": "the number of ligands already lost", "here": 1}], "method": {"slab": "The slab was cut from a glass that the learned potential PET-MAD-S 1.6 quenched from the melt, and that r²SCAN+rVV10 relaxed to zero stress. Its lower part is held, and carries three split water molecules. That potential placed the water, and annealed the slab, and r²SCAN+rVV10 then chose among several forms. This is one patch of 1.2 nm² of one glass, whose sites differ from each other and from other patches'. For this record DFT relaxed all but the 49 held atoms of the slab's 129 (Ga₁₂In₁₂Zn₁₂SiC₆H₂₈O₅₈), in a periodic cell of 10.83 by 10.76 Å at 88° (1.16 nm²) that is 30 Å high. Any DFT that went into making the slab beforehand, as for its lattice constants, was done in our DFT code, another plane-wave PAW code.", "dft": "Plane-wave PAW DFT in VASP 6.6.1, with a cutoff of 500 eV, the Γ point alone, Gaussian smearing of 0.01 eV and a dipole correction. Each gas is one molecule in a box, at the same cutoff. The PAW datasets are VASP's C_GW_new, Ga_d, H_GW, In_d, O_GW_new, Si and Zn_GW, whose projectors are applied in real space on slabs. Structures were converged on r²SCAN+rVV10's own forces, to 0.03 eV/Å unless a doubt says otherwise, by our optimiser, in which a learned potential only chooses the next point. Each energy is then a single point from a fresh start, with its total moment held at a whole number. Where a closed shell on a slab had orbitals that polarise easily, or a narrow gap, a start with opposed moments was tried too, and a triplet if that won, if the gap was narrow or, in r²SCAN+rVV10, if one atom had filled and empty levels close together. A molecule with a small gap was tried at other total moments. Other methods began from r²SCAN+rVV10's moments, and on a slab kept an open shell's total. The lowest state is given, and that search can miss a lower one. The values in HSE06-D3(BJ), rev-vdW-DF2 and RPBE are such single points on r²SCAN+rVV10's structures, and not those methods' own minima or saddles. RPBE has no dispersion term, so can put a state that dispersion binds, as it does a large adsorbed molecule, far too high. Short launches in RPBE start each run, seed its spins, and print the charges of r²SCAN+rVV10's orbitals, which they then hold still. Their energies and forces, of which VASP can warn, aren't used.", "search": "Paths were searched with the potential PET-MAD (PET-MAD-S 1.6, learned from r²SCAN without spin), with D3(BJ) added. From 33 choices of reacting atoms it relaxed 288 poses with the bonds half made, tried to climb from 33 of them to saddles, and drove the bonds from 20 other starts, and found 39 paths, repeats included. The choices were of these sorts: at an OH bonded to one Ga, with that group's own hydrogen; at an OH bonded to two Zn, with that group's own hydrogen; at an OH bonded to one In and one Zn, with that group's own hydrogen; at an OH bonded to one In and one Zn, with the proton of a neighbour, an OH bonded to two Zn; at an OH bonded to two Zn, with the proton of a neighbour, an OH bonded to one In and one Zn; at an O atom bonded to two Ga and one Zn, with the proton of a neighbour, an OH bonded to two Zn; at an O atom bonded to two Ga and one Zn, with the proton of a neighbour, an OH bonded to one Ga; at an O atom bonded to one Ga, one In and one Zn, with the proton of a neighbour, an OH bonded to two Zn. A second learned potential made 192 further searches for saddles. 7 of the lowest paths were then tried in DFT. A path, or another reaction altogether, may exist.", "zero_point_terms": "They are harmonic, from the vibrations of 16 atoms at and around the reacting bonds, with all the others held. Each is for r²SCAN+rVV10's own states, and needn't suit a method whose value is between others. DFT's are from central differences of 0.03 Å, which soften the turning of an X–H, so that a free H₂'s or HF's reads up to about 200i cm⁻¹. "}, "known_errors": ["This sort of step missed our check against measurements. Against 4 measured apparent activation energies, of silanes with silica's OH and of water with Al–CH₃, with zero-point terms added, r²SCAN+rVV10 was off by 0.27 eV on average (31% of their mean size), and too low in 2. On the same structures the error was 0.26 eV (30%) in HSE06-D3(BJ), 0.28 eV (33%) in rev-vdW-DF2, 0.48 eV (56%) in RPBE. Of 5 differences over 0.3 eV between those cases, r²SCAN+rVV10 had the right sign in 3, and was off by 0.45 eV (55%) on average. One reference was measured in supercritical CO₂, and one is our slope through two measured rates. No barrier of a metal precursor, or on a nitride, was checked. As a rough test of energies, one molecule's ligand exchanges in r²SCAN+rVV10 released this share of a whole cycle's measured heat, which includes the film's condensation: 72% for Al₂O₃. These checks, and any counts of repeated searches, are from calculations in our DFT code, another code. On our DFT code's structures for 81 cases, VASP's barriers and energies differed from that code's by a mean 0.016 eV in r²SCAN+rVV10 (1.4% of their mean size), by 0.009 eV or less in HSE06-D3(BJ) and RPBE (under 1%), and by 0.031 eV in rev-vdW-DF2 (3%). In the 38 quickest of 64 cases that were repeated whole, r²SCAN+rVV10's values differed by a median 0.013 eV (1%). But three of those searches ended with another path or site, and had values up to fourfold, or 1.5 eV, apart.", "In 97 random steps of this kind, searched with one potential, a second search with twice the tries found a path more than 0.1 eV lower, or one with no barrier, in 16, where barriers averaged 0.9 eV. Three slower ones hadn't ended, and neither search can find a mechanism that wasn't among its routes.", "In our DFT code, a finer k-mesh moved barriers and reaction energies by under 0.01 eV on average (under 1%), and by 0.17 eV at most.", "Energies are electronic ones, extrapolated to no smearing, with no zero-point, thermal or entropy terms and no spin–orbit coupling. They hold for this slab and coverage, and the slab's size wasn't varied for this case."], "reacting_bonds": {"where_the_product's_search_began": "at an OH bonded to two Zn, with that group's own hydrogen", "bonds_to_form": ["H98–O108", "Si105–O61"], "bonds_to_break": ["O61–H98", "Si105–O108"]}, "outcome": "No path for this step was found, so the barrier is unknown. One search ended thus: “The search hadn't ended after 146 DFT calculations.” The product is the lowest that a separate search with the potential found, relaxed by DFT.", "values": [{"quantity": "barrier", "definition": "No path was found.", "eV": null}, {"quantity": "reaction energy", "definition": "The energy of the products apart less that of the surface before the step. It's negative where the step releases energy.", "eV": {"r²SCAN+rVV10": 0.79, "HSE06-D3(BJ)": 0.72, "rev-vdW-DF2": 0.76, "RPBE": 0.23}, "agreement": "The slab's 3 methods with dispersion agree on the sign, and span 0.07 eV, or 9% of r²SCAN+rVV10's value. RPBE, without dispersion, has the same sign as r²SCAN+rVV10.", "zero_point_term_to_add_eV": {"r²SCAN+rVV10": -0.03}}], "notes": ["HSE06-D3(BJ)'s exact exchange is on VASP's coarser grid (PRECFOCK = Fast). "], "states": {"about": "All of these are r²SCAN+rVV10's, unless a key names another method. An atom's number is its place in the cell, and a bonded neighbour is any atom within about 1.3 times the sum of the covalent radii, which at a saddle can be a mere contact. Energies count from the surface before the step, with any arriving gas far away. A slab's gap and edges are those of the whole thin slab at its k-points, surface states and underside included, so they aren't the material's own. Where a molecule has no bound empty level, its LUMO is a state of its box. The dipole is the whole cell's, and is positive where its positive end is on top. Bader's charges are from VASP's smooth valence density, in basins that critic2 found, and in tests lay up to 0.23 e from those of our DFT code (about 6% of Si's, and 10% of H's). ", "in_order": [{"state": "the surface before the step", "is": "a minimum", "energy_eV": 0.0, "lengths_Å": {"H98–O108": 3.59, "Si105–O61": 4.16, "O61–H98": 0.97, "Si105–O108": 1.62}, "bonded_neighbours_Å": {"O61": "H98 0.97, Zn60 1.98, Zn75 1.98", "H98": "O61 0.97", "Si105": "O97 1.60, O108 1.62, O124 1.64, O116 1.64", "O108": "C107 1.44, Si105 1.62"}, "bader_charges_e": {"O61": -1.28, "H98": 0.63, "Si105": 3.21, "O108": -1.39}, "gap_eV": {"r²SCAN+rVV10": 1.86, "HSE06-D3(BJ)": 2.99}, "band_edges_from_the_vacuum_eV": {"r²SCAN+rVV10": {"highest_filled": -5.77, "lowest_empty": -3.91}, "HSE06-D3(BJ)": {"highest_filled": -6.6, "lowest_empty": -3.6}}, "dipole_e_Å": -0.3}, {"state": "the surface after the step", "is": "a minimum", "lengths_Å": {"Si105–O61": 1.63}, "bonded_neighbours_Å": {"O61": "Si105 1.63, Zn60 2.00, Zn75 2.04", "Si105": "O97 1.61, O61 1.63, O116 1.65, O124 1.65"}, "bader_charges_e": {"O61": -1.48, "Si105": 3.21}, "gap_eV": {"r²SCAN+rVV10": 1.86, "HSE06-D3(BJ)": 2.98}, "band_edges_from_the_vacuum_eV": {"r²SCAN+rVV10": {"highest_filled": -5.76, "lowest_empty": -3.9}, "HSE06-D3(BJ)": {"highest_filled": -6.58, "lowest_empty": -3.59}}, "dipole_e_Å": -0.29}, {"state": "the leaving gas", "is": "a molecule of C₂H₆O", "lengths_Å": {"H98–O108": 0.96}, "bonded_neighbours_Å": {"H98": "O108 0.96", "O108": "H98 0.96, C107 1.43"}, "bader_charges_e": {"H98": 0.61, "O108": -1.18}, "homo_lumo_gap_eV": {"r²SCAN+rVV10": 6.29, "HSE06-D3(BJ)": 6.94}}]}, "structures": {"about": "Positions in Å of the reacting groups and the atoms that hold them, with the vacuum along +z. The slab is periodic in its plane, so two bonded atoms may be printed a cell apart. The minima and saddles are r²SCAN+rVV10's.", "the surface before the step": "Zn60 4.10 8.62 14.15; O61 2.96 8.72 15.76; Zn75 1.88 10.29 15.19; O97 5.82 9.39 16.94; H98 3.50 8.92 16.54; Si105 6.04 9.20 18.52; C106 6.31 12.39 18.55; C107 5.01 11.66 18.84; O108 5.23 10.33 19.35; H109 6.85 11.92 17.73; H110 6.95 12.40 19.44; H111 6.10 13.42 18.26; H112 4.39 11.59 17.93; H113 4.43 12.18 19.60; O116 7.66 9.21 18.83; O124 5.54 7.73 19.06", "the surface after the step": "Zn60 4.13 8.66 14.09; O61 3.25 8.90 15.87; Zn75 1.93 10.30 15.22; O97 5.75 9.57 16.84; Si105 4.30 8.94 17.12; O116 3.55 9.80 18.30; O124 4.58 7.39 17.62"}, "run_times": ["search for the lowest product with the learned potential PET-MAD and D3(BJ), 2 runs (129 to 138 atoms): 857 to 997 s each on 16 vCPUs (AMD EPYC).", "first guesses at the step's saddles with the learned potential PET-MAD and D3(BJ), 2 runs (129 to 138 atoms): 805 to 913 s each on 16 vCPUs (AMD EPYC).", "relaxations with a learned potential, and not DFT, 2 runs (120 to 129 atoms): 18 to 62 s each on one shared H100.", "checks of the proposed structures with the learned potential PET-MAD and D3(BJ), 3 runs (129 to 138 atoms): 56 to 387 s each on 8 vCPUs (AMD EPYC, Intel Xeon).", "r²SCAN+rVV10 relaxation in VASP, with the learned potential PET-MAD choosing the steps, 10 runs (105 to 129 atoms): 822 to 4,765 s each on 32 vCPUs (AMD EPYC, Intel Xeon).", "r²SCAN+rVV10 single point in VASP, after a rough start in RPBE, 10 runs (105 to 129 atoms): 725 to 1,135 s each on 32 vCPUs (AMD EPYC, Intel Xeon).", "r²SCAN+rVV10 relaxation of a molecule in VASP, with the learned potential PET-MAD choosing the steps, 3 runs (9 to 33 atoms): 179 to 3,271 s each on 8 vCPUs (AMD EPYC, Intel Xeon).", "r²SCAN+rVV10 single point of a molecule in VASP, after a rough start in RPBE, 3 runs (9 to 33 atoms): 119 to 321 s each on 8 vCPUs (AMD EPYC).", "relaxations with the learned potential PET-MAD and D3(BJ), 2 runs (120 to 129 atoms): 117 to 201 s each on 16 vCPUs (AMD EPYC).", "search for the step's paths with the learned potential PET-MAD and D3(BJ) (129 atoms): 10,930 s on 16 vCPUs (AMD EPYC).", "searches for saddles and their ends with a learned potential, and not DFT, 3 runs (129 atoms): 19 to 460 s each on one shared H100.", "turning groups about their bonds, with no energies: 5 s on 4 vCPUs (AMD EPYC).", "r²SCAN+rVV10 search for saddles and their ends in VASP, with the learned potential PET-MAD choosing the steps (129 atoms): 86,443 s on 32 vCPUs (AMD EPYC).", "rev-vdW-DF2 single point of a molecule in VASP, after a rough start in RPBE (9 atoms): 65 s on 8 vCPUs (AMD EPYC).", "RPBE single point of a molecule in VASP, after a rough start in RPBE (9 atoms): 35 s on 8 vCPUs (AMD EPYC).", "HSE06-D3(BJ) single point of a molecule in VASP, after a rough start in RPBE (9 atoms): 48 s on 8 vCPUs (AMD EPYC).", "rev-vdW-DF2 single point in VASP, after a rough start in RPBE, 2 runs (120 to 129 atoms): 602 to 818 s each on 16 vCPUs (AMD EPYC, Intel Xeon).", "RPBE single point in VASP, after a rough start in RPBE, 2 runs (120 to 129 atoms): 341 to 353 s each on 16 vCPUs (AMD EPYC).", "HSE06-D3(BJ) single point in VASP, after a rough start in RPBE, 2 runs (120 to 129 atoms): 1,701 to 3,135 s each on 32 vCPUs (AMD EPYC, Intel Xeon).", "r²SCAN+rVV10 force constants by finite differences in VASP, 2 runs (120 to 129 atoms): 20,308 to 24,534 s each on 32 vCPUs (Intel Xeon).", "r²SCAN+rVV10 force constants by finite differences in VASP (9 atoms): 2,418 s on 8 vCPUs (AMD EPYC)."]}